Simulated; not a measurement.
{"formula": "Pb3O2(SeO3)", "space_group": "Cmc2_1", "property": "spin–orbit splittings at the band edges", "method": {"name": "r²SCAN with spin–orbit coupling", "program": "dft", "known_error": "In our tests on 11 semiconductors with no atom heavier than tellurium, r²SCAN's split-off energies were typically 5% under the measured ones (in Carrier and Wei, arXiv:cond-mat/0403409), while its gaps are usually too narrow, and its spin splittings have had only one test against measurement (Sakano et al., arXiv:1205.3005)."}, "notes": ["The bands, and so the gap, were made self-consistent with spin–orbit coupling, with no atom moved.", "The remaining notes are on the crystal's structure and ground state.", "The gap in r²SCAN+rVV10 is typically 20 to 30% too narrow, by our tests.", "With spin–orbit coupling a gap in r²SCAN+rVV10 is usually too narrow, so it needn't be nearer the real one than the gap without."], "values": {"r²SCAN_gap_without_the_coupling_eV": 3.04, "r²SCAN_gap_with_the_coupling_eV": 2.81, "valence_top_at": "Γ", "conduction_bottom_at": "Γ", "valence_spin_splitting_meV": 0, "valence_spin_splitting_coefficient_α_eV_Å": "under 0.05", "conduction_spin_splitting_meV": 0, "conduction_spin_splitting_coefficient_α_eV_Å": 0.06}, "structure": {"cell": {"a": 10.523, "b": 10.64, "c": 5.728}, "sites": [["Pb", "4a", 0, 0.1182, 0], ["Pb", "8b", 0.2469, 0.1146, 0.4993], ["Se", "4a", 0, 0.3721, 0.5542], ["O", "4a", 0, 0.2198, 0.4664], ["O", "8b", 0.1284, 0.4308, 0.4063], ["O", "8b", 0.134, 0.0026, 0.2364]], "relaxed_in": "r²SCAN+rVV10", "starting_structure": "a measured one from the Crystallography Open Database"}, "ground_state": {"method": "r²SCAN+rVV10", "program": "dft", "energy_above_hull_meV_per_atom": 0, "magnetic_order": "none"}, "notes_on_the_results": {"notes": ["Without the coupling, neither edge is a threefold level that lies clear of the other bands, so no split-off energy is given.", "Spins at the valence edge: the band's two branches lie within 1 meV of each other. Near Γ they have no splitting that is linear in k, or one with a coefficient under 0.05 eV Å. The fit gives about 0.025, which is too small to be resolved here.", "Spins at the conduction edge: the band's two branches lie within 1 meV of each other. Near Γ they part by 2αk, with a linear coefficient α of 0.06 eV Å along [1 0 0], under 0.05 along [0 1 0], and next to nothing at right angles to both. The spins keep mostly to one axis, along [1 0 0]. Their component along it makes up 92% of their squared length, with each direction of k weighted by its splitting squared. But the spin–orbit field that splits the branches keeps less to one axis than the spins do, since they follow it more fully along some axes than along others. The field's share, which is the largest α² over the sum of α² along α's three principal axes, is 83%, and counts as the overall share. Rashba's pattern makes up 77% of the spins' squared length, with the same weights."]}, "run_times": {"this_property": ["r²SCAN single point, 2 runs (18 atoms): 18 s (36 k-points) and 44 s (128 k-points) on 4 vCPUs (AMD EPYC).", "r²SCAN single point with band energies (18 atoms, 36 k-points, bands at 53 k-points): 13 s on 16 vCPUs (AMD EPYC).", "r²SCAN single point with band energies, 2 runs (18 atoms, 36 k-points): 28 s (bands at 11 k-points) and 31 s (bands at 15 k-points) on 4 vCPUs (AMD EPYC).", "r²SCAN+SOC single point with band energies (18 atoms, 36 k-points, with a search for the band edges over many further k-points): 72 s on 16 vCPUs (AMD EPYC).", "Together these used 31 vCPU-minutes."]}}